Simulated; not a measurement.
{"material": "amorphous Be₀.₈Al₀.₂O₁.₁ on GaN", "family": "amorphous insulators on GaN and silicon carbide", "design": {"channel": "GaN", "host": "Be", "guest": "Al", "share": 0.2, "nitrogen": 0}, "what": "one periodic stack of amorphous Be₀.₈Al₀.₂O₁.₁ and GaN(0001), with two interfaces", "formula": "Al14Be56Ga120H18N120O86", "method": "Quenched from the melt with the learned potential PET-MAD, and partly relaxed in r²SCAN with the channel's inner planes held. The barriers use this stack's line-up, HSE06 edges for the channel, and dielectric-dependent PBE0 edges for the vibrating glass. The channel is two mirrored halves, whose backs are capped with hydrogen and face each other across a gap.", "check_against_measurements": {"summary": "Barriers for holes were compared with 18 photoemission values from three groups, mostly of simple oxides on GaN. A change of insulator within one group's values was 0.63 eV off, against 1.03 eV for predicting no change, but among the metal oxides alone it was hardly better than predicting no change. Barriers for electrons failed the same check (1.6 eV off, no better than no change), and oxynitrides, the interface's own dipole and the other properties are unchecked.", "properties": {"barrier for holes": {"bar": "missed, with an error in a change of 0.63 eV, where 0.5 was allowed and predicting no change gives 1.03", "least_change_taken_as_resolved": "0.65 eV"}}, "failed": {"barrier for electrons": "an error in a change of 1.63 eV, against a bar of 0.50 and 1.60 for predicting no change"}}, "known_limit": "Against 12 measured cases on GaN and SiC, ten of this method's conduction edges were within about 0.8 eV, as often high as low. MgO's was about 3 eV too low, and that of an oxide of Al and Ti 1.5 eV too high. So a change in the barrier for electrons between insulators was no better than predicting none.", "caveats": ["By our own rule, a cell is partly crystallised if its cations' strongest Bragg peak is over half a perfect crystal's. Glassy ones have 0.15 to 0.4 of it, and some lie between.", "The hybrid's gaps of these glasses can miss those of real films by about 2 eV either way. Silica's is 9.9 eV against a measured 8.9 (Afanas'ev and Stesmans, 2000), and MgO's barriers on GaN are 2.3 eV for holes and 0.1 for electrons, against a measured 1.2 and 2.8 (Supardan and colleagues, 2019)."], "quench_ps": 13.8, "partly_crystallised": false, "strongest_bragg_peak_of_the_cations": 0.144, "barriers_ev": {"electrons": 3.677, "holes": 1.169}, "r2scan_gap_at_one_k_point_ev": 1.434, "largest_force_left_ev_angstrom": 0.053, "structure_from_learned_potential": {"lattice_angstrom": [[9.567, 5.524, 0.0], [-9.567, 5.524, 0.0], [0.0, 0.0, 44.524]], "sites_fractional": [["Ga", 0.0021, 0.503, 0.6325], ["Ga", 0.1651, 0.8345, 0.6295], ["Ga", 0.0032, 0.0087, 0.6265], ["Ga", 0.1664, 0.3336, 0.6312], ["Ga", 0.3377, 0.6662, 0.6305], ["Ga", 0.33, 0.1672, 0.626], ["Ga", 0.4965, 0.4965, 0.6288], ["Ga", 0.6743, 0.8339, 0.6319], ["Ga", 0.4957, 0.0043, 0.6333], ["Ga", 0.659, 0.3306, 0.6289], ["Ga", 0.8278, 0.6583, 0.63], ["Ga", 0.8158, 0.1538, 0.634], ["N", 0.1698, 0.6673, 0.6164], ["N", 0.3315, 0.998, 0.6149], ["N", 0.168, 0.1736, 0.6128], ["N", 0.3302, 0.4984, 0.6151], ["N", 0.5049, 0.8389, 0.619], ["N", 0.4975, 0.334, 0.6133], ["N", 0.665, 0.6652, 0.6158], ["N", 0.8308, 0.0011, 0.6152], ["N", 0.6603, 0.1652, 0.6162], ["N", 0.8326, 0.4957, 0.6162], ["N", 0.9947, 0.8313, 0.6169], ["N", 0.9924, 0.3276, 0.6202], ["Ga", 0.1672, 0.6663, 0.5723], ["Ga", 0.3339, 0.9994, 0.5715], ["Ga", 0.1673, 0.1685, 0.5703], ["Ga", 0.3326, 0.4993, 0.5717], ["Ga", 0.5011, 0.8349, 0.5733], ["Ga", 0.5001, 0.3339, 0.5706], ["Ga", 0.6665, 0.6669, 0.5719], ["Ga", 0.8321, 0.0005, 0.5719], ["Ga", 0.6658, 0.1659, 0.5724], ["Ga", 0.8335, 0.4992, 0.5721], ["Ga", 0.9993, 0.8327, 0.572], ["Ga", 0.9984, 0.3318, 0.5736], ["N", 0.0, 0.5, 0.5575], ["N", 0.1667, 0.8333, 0.5575], ["N", 0.0, 0.0, 0.5575], ["N", 0.1667, 0.3333, 0.5575], ["N", 0.3333, 0.6667, 0.5575], ["N", 0.3333, 0.1667, 0.5575], ["N", 0.5, 0.5, 0.5575], ["N", 0.6667, 0.8333, 0.5575], ["N", 0.5, 0.0, 0.5575], ["N", 0.6667, 0.3333, 0.5575], ["N", 0.8333, 0.6667, 0.5575], ["N", 0.8333, 0.1667, 0.5575], ["Ga", 0.0, 0.5, 0.5135], ["Ga", 0.1667, 0.8333, 0.5135], ["Ga", 0.0, 0.0, 0.5135], ["Ga", 0.1667, 0.3333, 0.5135], ["Ga", 0.3333, 0.6667, 0.5135], ["Ga", 0.3333, 0.1667, 0.5135], ["Ga", 0.5, 0.5, 0.5135], ["Ga", 0.6667, 0.8333, 0.5135], ["Ga", 0.5, 0.0, 0.5135], ["Ga", 0.6667, 0.3333, 0.5135], ["Ga", 0.8333, 0.6667, 0.5135], ["Ga", 0.8333, 0.1667, 0.5135], ["N", 0.1667, 0.6667, 0.4991], ["N", 0.3333, 1.0, 0.4991], ["N", 0.1667, 0.1667, 0.4991], ["N", 0.3333, 0.5, 0.4991], ["N", 0.5, 0.8333, 0.4991], ["N", 0.5, 0.3333, 0.4991], ["N", 0.6667, 0.6667, 0.4991], ["N", 0.8333, 1.0, 0.4991], ["N", 0.6667, 0.1667, 0.4991], ["N", 0.8333, 0.5, 0.4991], ["N", 0.0, 0.8333, 0.4991], ["N", 1.0, 0.3333, 0.4991], ["Ga", 0.1667, 0.6667, 0.4552], ["Ga", 0.3333, 1.0, 0.4552], ["Ga", 0.1667, 0.1667, 0.4552], ["Ga", 0.3333, 0.5, 0.4552], ["Ga", 0.5, 0.8333, 0.4552], ["Ga", 0.5, 0.3333, 0.4552], ["Ga", 0.6667, 0.6667, 0.4552], ["Ga", 0.8333, 1.0, 0.4552], ["Ga", 0.6667, 0.1667, 0.4552], ["Ga", 0.8333, 0.5, 0.4552], ["Ga", 0.0, 0.8333, 0.4552], ["Ga", 1.0, 0.3333, 0.4552], ["N", 0.0, 0.5, 0.4408], ["N", 0.1667, 0.8333, 0.4408], ["N", 0.0, 0.0, 0.4408], ["N", 0.1667, 0.3333, 0.4408], ["N", 0.3333, 0.6667, 0.4408], ["N", 0.3333, 0.1667, 0.4408], ["N", 0.5, 0.5, 0.4408], ["N", 0.6667, 0.8333, 0.4408], ["N", 0.5, 0.0, 0.4408], ["N", 0.6667, 0.3333, 0.4408], ["N", 0.8333, 0.6667, 0.4408], ["N", 0.8333, 0.1667, 0.4408], ["Ga", 0.0, 0.5, 0.3968], ["Ga", 0.1667, 0.8333, 0.3968], ["Ga", 0.0, 0.0, 0.3968], ["Ga", 0.1667, 0.3333, 0.3968], ["Ga", 0.3333, 0.6667, 0.3968], ["Ga", 0.3333, 0.1667, 0.3968], ["Ga", 0.5, 0.5, 0.3968], ["Ga", 0.6667, 0.8333, 0.3968], ["Ga", 0.5, 0.0, 0.3968], ["Ga", 0.6667, 0.3333, 0.3968], ["Ga", 0.8333, 0.6667, 0.3968], ["Ga", 0.8333, 0.1667, 0.3968], ["N", 0.1667, 0.6667, 0.3825], ["N", 0.3333, 1.0, 0.3825], ["N", 0.1667, 0.1667, 0.3825], ["N", 0.3333, 0.5, 0.3825], ["N", 0.5, 0.8333, 0.3825], ["N", 0.5, 0.3333, 0.3825], ["N", 0.6667, 0.6667, 0.3825], ["N", 0.8333, 1.0, 0.3825], ["N", 0.6667, 0.1667, 0.3825], ["N", 0.8333, 0.5, 0.3825], ["N", 0.0, 0.8333, 0.3825], ["N", 1.0, 0.3333, 0.3825], ["H", 0.3333, 1.0, 0.3596], ["H", 0.1667, 0.1667, 0.3596], ["H", 0.3333, 0.5, 0.3596], ["H", 0.5, 0.8333, 0.3596], ["H", 0.6667, 0.6667, 0.3596], ["H", 0.6667, 0.1667, 0.3596], ["H", 0.8333, 0.5, 0.3596], ["H", 0.0, 0.8333, 0.3596], ["H", 1.0, 0.3333, 0.3596], ["Ga", 0.0085, 0.4976, 1.0], ["Ga", 0.1691, 0.8234, 0.999], ["Ga", 0.0062, 0.9916, 0.0002], ["Ga", 0.1644, 0.328, 0.0001], ["Ga", 0.3375, 0.6641, 0.9953], ["Ga", 0.3348, 0.1681, 0.0032], ["Ga", 0.5047, 0.4984, 0.0028], ["Ga", 0.665, 0.8261, 0.9991], ["Ga", 0.4991, 0.995, 0.0071], ["Ga", 0.6714, 0.3328, 0.9998], ["Ga", 0.8387, 0.6706, 0.0003], ["Ga", 0.8381, 0.162, 0.0056], ["N", 0.1736, 0.6619, 0.0152], ["N", 0.3338, 0.9983, 0.0139], ["N", 0.1661, 0.1629, 0.0159], ["N", 0.3336, 0.4964, 0.0129], ["N", 0.4996, 0.8294, 0.0143], ["N", 0.5056, 0.3301, 0.0159], ["N", 0.6701, 0.6655, 0.0163], ["N", 0.8358, 0.9935, 0.0128], ["N", 0.6699, 0.1631, 0.0139], ["N", 0.8384, 0.4993, 0.0125], ["N", 0.0076, 0.829, 0.0155], ["N", 0.9991, 0.3279, 0.016], ["Ga", 0.1683, 0.6663, 0.0579], ["Ga", 0.3309, 0.9989, 0.059], ["Ga", 0.166, 0.1665, 0.0589], ["Ga", 0.3329, 0.5004, 0.0575], ["Ga", 0.499, 0.8297, 0.0587], ["Ga", 0.5009, 0.3335, 0.0592], ["Ga", 0.6676, 0.6665, 0.059], ["Ga", 0.8336, 0.9973, 0.0585], ["Ga", 0.6675, 0.1679, 0.0597], ["Ga", 0.8349, 0.501, 0.0575], ["Ga", 0.0012, 0.8323, 0.0586], ["Ga", 0.0015, 0.3345, 0.0595], ["N", 0.0, 0.5, 0.0727], ["N", 0.1667, 0.8333, 0.0727], ["N", 0.0, 0.0, 0.0727], ["N", 0.1667, 0.3333, 0.0727], ["N", 0.3333, 0.6667, 0.0727], ["N", 0.3333, 0.1667, 0.0727], ["N", 0.5, 0.5, 0.0727], ["N", 0.6667, 0.8333, 0.0727], ["N", 0.5, 0.0, 0.0727], ["N", 0.6667, 0.3333, 0.0727], ["N", 0.8333, 0.6667, 0.0727], ["N", 0.8333, 0.1667, 0.0727], ["Ga", 0.0, 0.5, 0.1167], ["Ga", 0.1667, 0.8333, 0.1167], ["Ga", 0.0, 0.0, 0.1167], ["Ga", 0.1667, 0.3333, 0.1167], ["Ga", 0.3333, 0.6667, 0.1167], ["Ga", 0.3333, 0.1667, 0.1167], ["Ga", 0.5, 0.5, 0.1167], ["Ga", 0.6667, 0.8333, 0.1167], ["Ga", 0.5, 0.0, 0.1167], ["Ga", 0.6667, 0.3333, 0.1167], ["Ga", 0.8333, 0.6667, 0.1167], ["Ga", 0.8333, 0.1667, 0.1167], ["N", 0.1667, 0.6667, 0.131], ["N", 0.3333, 1.0, 0.131], ["N", 0.1667, 0.1667, 0.131], ["N", 0.3333, 0.5, 0.131], ["N", 0.5, 0.8333, 0.131], ["N", 0.5, 0.3333, 0.131], ["N", 0.6667, 0.6667, 0.131], ["N", 0.8333, 1.0, 0.131], ["N", 0.6667, 0.1667, 0.131], ["N", 0.8333, 0.5, 0.131], ["N", 0.0, 0.8333, 0.131], ["N", 1.0, 0.3333, 0.131], ["Ga", 0.1667, 0.6667, 0.175], ["Ga", 0.3333, 1.0, 0.175], ["Ga", 0.1667, 0.1667, 0.175], ["Ga", 0.3333, 0.5, 0.175], ["Ga", 0.5, 0.8333, 0.175], ["Ga", 0.5, 0.3333, 0.175], ["Ga", 0.6667, 0.6667, 0.175], ["Ga", 0.8333, 1.0, 0.175], ["Ga", 0.6667, 0.1667, 0.175], ["Ga", 0.8333, 0.5, 0.175], ["Ga", 0.0, 0.8333, 0.175], ["Ga", 1.0, 0.3333, 0.175], ["N", 0.0, 0.5, 0.1894], ["N", 0.1667, 0.8333, 0.1894], ["N", 0.0, 0.0, 0.1894], ["N", 0.1667, 0.3333, 0.1894], ["N", 0.3333, 0.6667, 0.1894], ["N", 0.3333, 0.1667, 0.1894], ["N", 0.5, 0.5, 0.1894], ["N", 0.6667, 0.8333, 0.1894], ["N", 0.5, 0.0, 0.1894], ["N", 0.6667, 0.3333, 0.1894], ["N", 0.8333, 0.6667, 0.1894], ["N", 0.8333, 0.1667, 0.1894], ["Ga", 0.0, 0.5, 0.2333], ["Ga", 0.1667, 0.8333, 0.2333], ["Ga", 0.0, 0.0, 0.2333], ["Ga", 0.1667, 0.3333, 0.2333], ["Ga", 0.3333, 0.6667, 0.2333], ["Ga", 0.3333, 0.1667, 0.2333], ["Ga", 0.5, 0.5, 0.2333], ["Ga", 0.6667, 0.8333, 0.2333], ["Ga", 0.5, 0.0, 0.2333], ["Ga", 0.6667, 0.3333, 0.2333], ["Ga", 0.8333, 0.6667, 0.2333], ["Ga", 0.8333, 0.1667, 0.2333], ["N", 0.1667, 0.6667, 0.2477], ["N", 0.3333, 1.0, 0.2477], ["N", 0.1667, 0.1667, 0.2477], ["N", 0.3333, 0.5, 0.2477], ["N", 0.5, 0.8333, 0.2477], ["N", 0.5, 0.3333, 0.2477], ["N", 0.6667, 0.6667, 0.2477], ["N", 0.8333, 1.0, 0.2477], ["N", 0.6667, 0.1667, 0.2477], ["N", 0.8333, 0.5, 0.2477], ["N", 0.0, 0.8333, 0.2477], ["N", 1.0, 0.3333, 0.2477], ["H", 0.3333, 1.0, 0.2706], ["H", 0.1667, 0.1667, 0.2706], ["H", 0.3333, 0.5, 0.2706], ["H", 0.5, 0.8333, 0.2706], ["H", 0.6667, 0.6667, 0.2706], ["H", 0.6667, 0.1667, 0.2706], ["H", 0.8333, 0.5, 0.2706], ["H", 0.0, 0.8333, 0.2706], ["H", 1.0, 0.3333, 0.2706], ["O", 0.7798, 0.1213, 0.8155], ["Be", 0.08, 0.8527, 0.7005], ["Be", 0.8044, 0.7483, 0.687], ["Be", 0.5101, 0.5501, 0.7393], ["Al", 0.4993, 0.3276, 0.9462], ["Be", 0.1743, 0.6329, 0.9478], ["Be", 0.7442, 0.6151, 0.8379], ["O", 0.0757, 0.6081, 0.8079], ["Al", 0.7644, 0.7897, 0.8859], ["Be", 0.3748, 0.5174, 0.8697], ["Be", 0.3703, 0.5047, 0.6832], ["O", 0.0269, 0.7795, 0.9202], ["O", 0.5862, 0.0077, 0.8593], ["O", 0.0934, 0.3573, 0.9074], ["O", 0.9922, 0.1341, 0.8771], ["O", 0.287, 0.7778, 0.7081], ["O", 0.3559, 0.5925, 0.8974], ["O", 0.051, 0.8465, 0.8159], ["O", 0.816, 0.8377, 0.7902], ["Be", 0.6033, 0.4477, 0.7874], ["O", 0.8339, 0.7215, 0.9614], ["O", 0.3108, 0.1605, 0.6668], ["Be", 0.7052, 0.8835, 0.7886], ["Be", 0.8084, 0.6944, 0.7842], ["O", 0.2156, 0.3491, 0.6739], ["Be", 0.481, 0.2522, 0.7469], ["Be", 0.1871, 0.5315, 0.8942], ["Be", 0.7444, 0.5268, 0.7397], ["O", 0.8359, 0.2744, 0.7626], ["Be", 0.9828, 0.9288, 0.7949], ["Be", 0.5664, 0.2046, 0.8171], ["O", 0.6957, 0.9817, 0.7657], ["Be", 0.2229, 0.0316, 0.893], ["O", 0.1128, 0.2703, 0.961], ["O", 0.4553, 0.0313, 0.6762], ["O", 0.5455, 0.4943, 0.9626], ["O", 0.6283, 0.8065, 0.8713], ["O", 0.4478, 0.257, 0.7136], ["O", 0.7456, 0.8422, 0.6719], ["Be", 0.7268, 0.9597, 0.6929], ["O", 0.6823, 0.6404, 0.9097], ["Be", 0.5612, 0.7396, 0.8409], ["O", 0.0192, 0.5481, 0.6727], ["Be", 0.908, 0.5602, 0.6936], ["O", 0.1955, 0.7905, 0.9605], ["O", 0.0338, 0.0797, 0.6648], ["O", 0.3948, 0.5653, 0.7207], ["O", 0.1578, 0.1779, 0.7163], ["O", 0.302, 0.9763, 0.9117], ["O", 0.6058, 0.3128, 0.6687], ["O", 0.0101, 0.6664, 0.8625], ["Be", 0.655, 0.163, 0.8718], ["O", 0.9699, 0.1541, 0.7677], ["Be", 0.1328, 0.3017, 0.7045], ["Al", 0.6633, 0.6644, 0.9475], ["O", 0.2978, 0.0821, 0.8206], ["O", 0.515, 0.3164, 0.8094], ["Be", 0.0169, 0.7027, 0.7479], ["Al", 0.9876, 0.6235, 0.9008], ["O", 0.5978, 0.1493, 0.9067], ["O", 0.0276, 0.2812, 0.8303], ["O", 0.1779, 0.1418, 0.908], ["O", 0.3294, 0.6585, 0.9544], ["O", 0.7193, 0.0748, 0.6705], ["O", 0.8659, 0.6462, 0.7581], ["Be", 0.4581, 0.0018, 0.9095], ["Be", 0.1341, 0.69, 0.6897], ["O", 0.5085, 0.5175, 0.7734], ["O", 0.1762, 0.613, 0.7525], ["Al", 0.6642, 0.4811, 0.8961], ["O", 0.2506, 0.364, 0.8647], ["O", 0.1399, 0.6247, 0.9132], ["O", 0.5762, 0.8395, 0.8134], ["Be", 0.3477, 0.2131, 0.7987], ["Be", 0.9289, 0.2423, 0.8969], ["O", 0.2808, 0.3158, 0.8016], ["O", 0.1155, 0.3996, 0.7765], ["O", 0.0579, 0.9766, 0.7624], ["Be", 0.9827, 0.2991, 0.7543], ["O", 0.8127, 0.469, 0.9095], ["Be", 0.3049, 0.925, 0.693], ["Al", 0.41, 0.7941, 0.795], ["Be", 0.0078, 0.138, 0.8433], ["Be", 0.5634, 0.8957, 0.8815], ["Be", 0.5933, 0.0527, 0.694], ["O", 0.3367, 0.1515, 0.762], ["O", 0.5239, 0.0617, 0.8056], ["Be", 0.1443, 0.0046, 0.8313], ["O", 0.649, 0.4956, 0.8585], ["O", 0.4664, 0.5793, 0.8397], ["Al", 0.4183, 0.7301, 0.7057], ["O", 0.0253, 0.6925, 0.7131], ["O", 0.0654, 0.3611, 0.7232], ["O", 0.6183, 0.2503, 0.849], ["Be", 0.9219, 0.9748, 0.6861], ["Al", 0.7259, 0.2921, 0.7381], ["Be", 0.9967, 0.7951, 0.8504], ["O", 0.837, 0.7554, 0.8545], ["O", 0.0554, 0.4838, 0.9617], ["Be", 0.8655, 0.2316, 0.8389], ["Be", 0.2649, 0.7709, 0.7458], ["O", 0.3672, 0.642, 0.6704], ["Be", 0.1379, 0.772, 0.8011], ["Be", 0.4556, 0.1929, 0.6815], ["O", 0.6315, 0.3653, 0.7587], ["O", 0.1058, 0.9638, 0.8679], ["Be", 0.019, 0.018, 0.8905], ["O", 0.5094, 0.3478, 0.909], ["Be", 0.4, 0.7123, 0.9212], ["Be", 0.5785, 0.9646, 0.7434], ["Al", 0.6236, 0.4601, 0.6895], ["Be", 0.0775, 0.5999, 0.8421], ["Be", 0.0333, 0.347, 0.9415], ["Be", 0.1528, 0.2669, 0.8901], ["O", 0.6401, 0.5644, 0.7221], ["O", 0.9464, 0.8599, 0.6991], ["O", 0.894, 0.9082, 0.9104], ["O", 0.7947, 0.6123, 0.6726], ["Be", 0.1841, 0.8431, 0.9286], ["O", 0.8667, 0.0295, 0.712], ["Be", 0.5805, 0.3595, 0.8422], ["Al", 0.1003, 0.2458, 0.7959], ["O", 0.0483, 0.0723, 0.818], ["Al", 0.3938, 0.5025, 0.803], ["O", 0.6102, 0.1199, 0.7265], ["O", 0.2261, 0.9809, 0.7174], ["O", 0.1683, 0.8371, 0.671], ["O", 0.4975, 0.4919, 0.6704], ["Al", 0.9929, 0.0567, 0.7387], ["O", 0.6229, 0.7866, 0.9603], ["O", 0.869, 0.2467, 0.9326], ["O", 0.1391, 0.5235, 0.8598], ["Be", 0.9485, 0.8449, 0.9375], ["O", 0.7851, 0.4439, 0.714], ["O", 0.3358, 0.2061, 0.9622], ["O", 0.3214, 0.6105, 0.7978], ["O", 0.0493, 0.9855, 0.9604], ["Al", 0.1661, 0.1539, 0.9467], ["O", 0.4259, 0.8448, 0.7569], ["O", 0.5757, 0.8926, 0.7084], ["Be", 0.2881, 0.1496, 0.7248], ["Be", 0.3681, 0.995, 0.8143], ["O", 0.8312, 0.2451, 0.8719], ["O", 0.297, 0.8386, 0.8139], ["Be", 0.7996, 0.1291, 0.7792], ["Be", 0.1863, 0.176, 0.6781], ["O", 0.7243, 0.5734, 0.8055], ["Be", 0.1691, 0.4793, 0.7442], ["Be", 0.6213, 0.0159, 0.8249], ["Be", 0.1926, 0.9689, 0.7543], ["O", 0.1607, 0.8173, 0.7639], ["Be", 0.1585, 0.5581, 0.7871], ["Al", 0.7379, 0.2882, 0.9253], ["O", 0.6409, 0.3008, 0.9589], ["Be", 0.1455, 0.3991, 0.8494], ["O", 0.4738, 0.868, 0.9102]]}, "structure_after_r2scan": {"lattice_angstrom": [[9.567, 5.524, 0.0], [-9.567, 5.524, 0.0], [0.0, 0.0, 44.524]], "sites_fractional": [["Ga", 0.0011, 0.5047, 0.632], ["Ga", 0.1642, 0.8362, 0.6294], ["Ga", 0.0024, 0.0083, 0.6268], ["Ga", 0.1667, 0.3362, 0.6312], ["Ga", 0.3376, 0.6685, 0.6298], ["Ga", 0.3292, 0.1686, 0.6261], ["Ga", 0.4968, 0.4981, 0.6287], ["Ga", 0.6739, 0.8348, 0.6326], ["Ga", 0.4965, 0.0069, 0.6331], ["Ga", 0.6593, 0.3328, 0.6283], ["Ga", 0.8273, 0.6608, 0.6309], ["Ga", 0.8149, 0.1553, 0.6333], ["N", 0.1697, 0.6696, 0.6162], ["N", 0.331, 0.9998, 0.6149], ["N", 0.1667, 0.1747, 0.613], ["N", 0.3307, 0.5002, 0.6149], ["N", 0.5055, 0.8411, 0.6186], ["N", 0.4964, 0.3351, 0.6131], ["N", 0.6651, 0.6669, 0.6159], ["N", 0.8306, 0.0018, 0.6154], ["N", 0.6599, 0.1672, 0.6156], ["N", 0.8322, 0.4984, 0.616], ["N", 0.9941, 0.8319, 0.6166], ["N", 0.9922, 0.3294, 0.6199], ["Ga", 0.1673, 0.6668, 0.5723], ["Ga", 0.3339, 0.9996, 0.5717], ["Ga", 0.1671, 0.1686, 0.5705], ["Ga", 0.3327, 0.4994, 0.5717], ["Ga", 0.5016, 0.8355, 0.5734], ["Ga", 0.4999, 0.3341, 0.5706], ["Ga", 0.6667, 0.6673, 0.5722], ["Ga", 0.832, 0.0004, 0.5721], ["Ga", 0.6656, 0.1662, 0.5722], ["Ga", 0.8334, 0.4998, 0.5722], ["Ga", 0.9988, 0.8325, 0.5722], ["Ga", 0.9983, 0.332, 0.5738], ["N", 0.0, 0.5, 0.5575], ["N", 0.1667, 0.8333, 0.5575], ["N", 0.0, 0.0, 0.5575], ["N", 0.1667, 0.3333, 0.5575], ["N", 0.3333, 0.6667, 0.5575], ["N", 0.3333, 0.1667, 0.5575], ["N", 0.5, 0.5, 0.5575], ["N", 0.6667, 0.8333, 0.5575], ["N", 0.5, 0.0, 0.5575], ["N", 0.6667, 0.3333, 0.5575], ["N", 0.8333, 0.6667, 0.5575], ["N", 0.8333, 0.1667, 0.5575], ["Ga", 0.0, 0.5, 0.5135], ["Ga", 0.1667, 0.8333, 0.5135], ["Ga", 0.0, 0.0, 0.5135], ["Ga", 0.1667, 0.3333, 0.5135], ["Ga", 0.3333, 0.6667, 0.5135], ["Ga", 0.3333, 0.1667, 0.5135], ["Ga", 0.5, 0.5, 0.5135], ["Ga", 0.6667, 0.8333, 0.5135], ["Ga", 0.5, 0.0, 0.5135], ["Ga", 0.6667, 0.3333, 0.5135], ["Ga", 0.8333, 0.6667, 0.5135], ["Ga", 0.8333, 0.1667, 0.5135], ["N", 0.1667, 0.6667, 0.4991], ["N", 0.3333, 1.0, 0.4991], ["N", 0.1667, 0.1667, 0.4991], ["N", 0.3333, 0.5, 0.4991], ["N", 0.5, 0.8333, 0.4991], ["N", 0.5, 0.3333, 0.4991], ["N", 0.6667, 0.6667, 0.4991], ["N", 0.8333, 1.0, 0.4991], ["N", 0.6667, 0.1667, 0.4991], ["N", 0.8333, 0.5, 0.4991], ["N", 0.0, 0.8333, 0.4991], ["N", 1.0, 0.3333, 0.4991], ["Ga", 0.1667, 0.6667, 0.4552], ["Ga", 0.3333, 1.0, 0.4552], ["Ga", 0.1667, 0.1667, 0.4552], ["Ga", 0.3333, 0.5, 0.4552], ["Ga", 0.5, 0.8333, 0.4552], ["Ga", 0.5, 0.3333, 0.4552], ["Ga", 0.6667, 0.6667, 0.4552], ["Ga", 0.8333, 1.0, 0.4552], ["Ga", 0.6667, 0.1667, 0.4552], ["Ga", 0.8333, 0.5, 0.4552], ["Ga", 0.0, 0.8333, 0.4552], ["Ga", 1.0, 0.3333, 0.4552], ["N", 0.0, 0.5, 0.4408], ["N", 0.1667, 0.8333, 0.4408], ["N", 0.0, 0.0, 0.4408], ["N", 0.1667, 0.3333, 0.4408], ["N", 0.3333, 0.6667, 0.4408], ["N", 0.3333, 0.1667, 0.4408], ["N", 0.5, 0.5, 0.4408], ["N", 0.6667, 0.8333, 0.4408], ["N", 0.5, 0.0, 0.4408], ["N", 0.6667, 0.3333, 0.4408], ["N", 0.8333, 0.6667, 0.4408], ["N", 0.8333, 0.1667, 0.4408], ["Ga", 0.0, 0.5, 0.3968], ["Ga", 0.1667, 0.8333, 0.3968], ["Ga", 0.0, 0.0, 0.3968], ["Ga", 0.1667, 0.3333, 0.3968], ["Ga", 0.3333, 0.6667, 0.3968], ["Ga", 0.3333, 0.1667, 0.3968], ["Ga", 0.5, 0.5, 0.3968], ["Ga", 0.6667, 0.8333, 0.3968], ["Ga", 0.5, 0.0, 0.3968], ["Ga", 0.6667, 0.3333, 0.3968], ["Ga", 0.8333, 0.6667, 0.3968], ["Ga", 0.8333, 0.1667, 0.3968], ["N", 0.1667, 0.6667, 0.3825], ["N", 0.3333, 1.0, 0.3825], ["N", 0.1667, 0.1667, 0.3825], ["N", 0.3333, 0.5, 0.3825], ["N", 0.5, 0.8333, 0.3825], ["N", 0.5, 0.3333, 0.3825], ["N", 0.6667, 0.6667, 0.3825], ["N", 0.8333, 1.0, 0.3825], ["N", 0.6667, 0.1667, 0.3825], ["N", 0.8333, 0.5, 0.3825], ["N", 0.0, 0.8333, 0.3825], ["N", 1.0, 0.3333, 0.3825], ["H", 0.3333, 1.0, 0.3596], ["H", 0.1667, 0.1667, 0.3596], ["H", 0.3333, 0.5, 0.3596], ["H", 0.5, 0.8333, 0.3596], ["H", 0.6667, 0.6667, 0.3596], ["H", 0.6667, 0.1667, 0.3596], ["H", 0.8333, 0.5, 0.3596], ["H", 0.0, 0.8333, 0.3596], ["H", 1.0, 0.3333, 0.3596], ["Ga", 0.0079, 0.5002, 0.9994], ["Ga", 0.1688, 0.8259, 0.9985], ["Ga", 0.0059, 0.9938, 0.9996], ["Ga", 0.1639, 0.3304, 0.9996], ["Ga", 0.3368, 0.6663, 0.9946], ["Ga", 0.3345, 0.1705, 0.0024], ["Ga", 0.5046, 0.5008, 0.0024], ["Ga", 0.6641, 0.8286, 0.9986], ["Ga", 0.4992, 0.9971, 0.006], ["Ga", 0.6706, 0.3352, 0.9993], ["Ga", 0.8381, 0.6734, 0.9996], ["Ga", 0.8388, 0.165, 0.004], ["N", 0.1734, 0.6644, 0.0149], ["N", 0.334, 0.0009, 0.0136], ["N", 0.166, 0.1651, 0.0155], ["N", 0.3335, 0.4987, 0.0127], ["N", 0.4991, 0.8314, 0.0141], ["N", 0.5052, 0.3323, 0.0157], ["N", 0.6698, 0.6678, 0.0161], ["N", 0.8358, 0.9961, 0.0125], ["N", 0.6702, 0.1656, 0.0135], ["N", 0.8378, 0.5018, 0.0124], ["N", 0.0073, 0.8314, 0.0151], ["N", 0.9992, 0.3306, 0.0156], ["Ga", 0.1683, 0.6666, 0.0576], ["Ga", 0.331, 0.9993, 0.0586], ["Ga", 0.1659, 0.1667, 0.0586], ["Ga", 0.3328, 0.5006, 0.0572], ["Ga", 0.4988, 0.8301, 0.0583], ["Ga", 0.5008, 0.3337, 0.0589], ["Ga", 0.6676, 0.6668, 0.0588], ["Ga", 0.8337, 0.998, 0.058], ["Ga", 0.6676, 0.168, 0.0592], ["Ga", 0.8348, 0.5015, 0.0572], ["Ga", 0.0011, 0.8326, 0.0582], ["Ga", 0.0012, 0.3345, 0.059], ["N", 0.0, 0.5, 0.0727], ["N", 0.1667, 0.8333, 0.0727], ["N", 0.0, 0.0, 0.0727], ["N", 0.1667, 0.3333, 0.0727], ["N", 0.3333, 0.6667, 0.0727], ["N", 0.3333, 0.1667, 0.0727], ["N", 0.5, 0.5, 0.0727], ["N", 0.6667, 0.8333, 0.0727], ["N", 0.5, 0.0, 0.0727], ["N", 0.6667, 0.3333, 0.0727], ["N", 0.8333, 0.6667, 0.0727], ["N", 0.8333, 0.1667, 0.0727], ["Ga", 0.0, 0.5, 0.1167], ["Ga", 0.1667, 0.8333, 0.1167], ["Ga", 0.0, 0.0, 0.1167], ["Ga", 0.1667, 0.3333, 0.1167], ["Ga", 0.3333, 0.6667, 0.1167], ["Ga", 0.3333, 0.1667, 0.1167], ["Ga", 0.5, 0.5, 0.1167], ["Ga", 0.6667, 0.8333, 0.1167], ["Ga", 0.5, 0.0, 0.1167], ["Ga", 0.6667, 0.3333, 0.1167], ["Ga", 0.8333, 0.6667, 0.1167], ["Ga", 0.8333, 0.1667, 0.1167], ["N", 0.1667, 0.6667, 0.131], ["N", 0.3333, 1.0, 0.131], ["N", 0.1667, 0.1667, 0.131], ["N", 0.3333, 0.5, 0.131], ["N", 0.5, 0.8333, 0.131], ["N", 0.5, 0.3333, 0.131], ["N", 0.6667, 0.6667, 0.131], ["N", 0.8333, 1.0, 0.131], ["N", 0.6667, 0.1667, 0.131], ["N", 0.8333, 0.5, 0.131], ["N", 0.0, 0.8333, 0.131], ["N", 1.0, 0.3333, 0.131], ["Ga", 0.1667, 0.6667, 0.175], ["Ga", 0.3333, 1.0, 0.175], ["Ga", 0.1667, 0.1667, 0.175], ["Ga", 0.3333, 0.5, 0.175], ["Ga", 0.5, 0.8333, 0.175], ["Ga", 0.5, 0.3333, 0.175], ["Ga", 0.6667, 0.6667, 0.175], ["Ga", 0.8333, 1.0, 0.175], ["Ga", 0.6667, 0.1667, 0.175], ["Ga", 0.8333, 0.5, 0.175], ["Ga", 0.0, 0.8333, 0.175], ["Ga", 1.0, 0.3333, 0.175], ["N", 0.0, 0.5, 0.1894], ["N", 0.1667, 0.8333, 0.1894], ["N", 0.0, 0.0, 0.1894], ["N", 0.1667, 0.3333, 0.1894], ["N", 0.3333, 0.6667, 0.1894], ["N", 0.3333, 0.1667, 0.1894], ["N", 0.5, 0.5, 0.1894], ["N", 0.6667, 0.8333, 0.1894], ["N", 0.5, 0.0, 0.1894], ["N", 0.6667, 0.3333, 0.1894], ["N", 0.8333, 0.6667, 0.1894], ["N", 0.8333, 0.1667, 0.1894], ["Ga", 0.0, 0.5, 0.2333], ["Ga", 0.1667, 0.8333, 0.2333], ["Ga", 0.0, 0.0, 0.2333], ["Ga", 0.1667, 0.3333, 0.2333], ["Ga", 0.3333, 0.6667, 0.2333], ["Ga", 0.3333, 0.1667, 0.2333], ["Ga", 0.5, 0.5, 0.2333], ["Ga", 0.6667, 0.8333, 0.2333], ["Ga", 0.5, 0.0, 0.2333], ["Ga", 0.6667, 0.3333, 0.2333], ["Ga", 0.8333, 0.6667, 0.2333], ["Ga", 0.8333, 0.1667, 0.2333], ["N", 0.1667, 0.6667, 0.2477], ["N", 0.3333, 1.0, 0.2477], ["N", 0.1667, 0.1667, 0.2477], ["N", 0.3333, 0.5, 0.2477], ["N", 0.5, 0.8333, 0.2477], ["N", 0.5, 0.3333, 0.2477], ["N", 0.6667, 0.6667, 0.2477], ["N", 0.8333, 1.0, 0.2477], ["N", 0.6667, 0.1667, 0.2477], ["N", 0.8333, 0.5, 0.2477], ["N", 0.0, 0.8333, 0.2477], ["N", 1.0, 0.3333, 0.2477], ["H", 0.3333, 1.0, 0.2706], ["H", 0.1667, 0.1667, 0.2706], ["H", 0.3333, 0.5, 0.2706], ["H", 0.5, 0.8333, 0.2706], ["H", 0.6667, 0.6667, 0.2706], ["H", 0.6667, 0.1667, 0.2706], ["H", 0.8333, 0.5, 0.2706], ["H", 0.0, 0.8333, 0.2706], ["H", 1.0, 0.3333, 0.2706], ["O", 0.7753, 0.1289, 0.8152], ["Be", 0.0685, 0.8511, 0.7011], ["Be", 0.7838, 0.7328, 0.6929], ["Be", 0.5237, 0.573, 0.7382], ["Al", 0.499, 0.3336, 0.9456], ["Be", 0.1718, 0.6381, 0.9472], ["Be", 0.7447, 0.6273, 0.8377], ["O", 0.0726, 0.619, 0.8077], ["Al", 0.7619, 0.7994, 0.8855], ["Be", 0.3719, 0.5264, 0.8684], ["Be", 0.376, 0.5141, 0.6831], ["O", 0.0253, 0.7874, 0.9195], ["O", 0.5787, 0.0148, 0.8589], ["O", 0.0902, 0.3651, 0.9069], ["O", 0.9888, 0.1424, 0.8767], ["O", 0.2844, 0.7826, 0.7074], ["O", 0.3537, 0.601, 0.8964], ["O", 0.0496, 0.857, 0.8155], ["O", 0.8158, 0.8453, 0.7886], ["Be", 0.6069, 0.4631, 0.7873], ["O", 0.8329, 0.7272, 0.961], ["O", 0.3114, 0.1675, 0.6668], ["Be", 0.7039, 0.89, 0.7878], ["Be", 0.8183, 0.7043, 0.7838], ["O", 0.2124, 0.3525, 0.6735], ["Be", 0.4839, 0.2826, 0.7464], ["Be", 0.185, 0.5397, 0.8935], ["Be", 0.7539, 0.5404, 0.7394], ["O", 0.8286, 0.278, 0.7619], ["Be", 0.9815, 0.9394, 0.7942], ["Be", 0.558, 0.2133, 0.8171], ["O", 0.692, 0.9879, 0.7651], ["Be", 0.2209, 0.0403, 0.8921], ["O", 0.1122, 0.2761, 0.9604], ["O", 0.4511, 0.0345, 0.6757], ["O", 0.5451, 0.4998, 0.9622], ["O", 0.6259, 0.8162, 0.8708], ["O", 0.4575, 0.2807, 0.7124], ["O", 0.7411, 0.8423, 0.6727], ["Be", 0.7246, 0.9652, 0.6924], ["O", 0.6819, 0.6492, 0.9092], ["Be", 0.558, 0.7494, 0.8402], ["O", 0.018, 0.5536, 0.6717], ["Be", 0.9046, 0.5654, 0.6924], ["O", 0.1934, 0.7957, 0.9598], ["O", 0.032, 0.0688, 0.6656], ["O", 0.4071, 0.5801, 0.7191], ["O", 0.1567, 0.1854, 0.7161], ["O", 0.2989, 0.9832, 0.9108], ["O", 0.6055, 0.3144, 0.6678], ["O", 0.0069, 0.6754, 0.862], ["Be", 0.6496, 0.1705, 0.8713], ["O", 0.9672, 0.1606, 0.7668], ["Be", 0.1322, 0.309, 0.7042], ["Al", 0.6626, 0.6699, 0.947], ["O", 0.2963, 0.0945, 0.8187], ["O", 0.5149, 0.3309, 0.8089], ["Be", 0.0272, 0.6865, 0.7484], ["Al", 0.9855, 0.6315, 0.9003], ["O", 0.5943, 0.156, 0.9066], ["O", 0.0231, 0.2894, 0.8299], ["O", 0.1765, 0.1508, 0.9074], ["O", 0.3262, 0.6615, 0.9539], ["O", 0.7136, 0.0763, 0.6693], ["O", 0.8762, 0.6499, 0.7587], ["Be", 0.455, 0.0089, 0.909], ["Be", 0.1311, 0.6952, 0.6891], ["O", 0.5134, 0.5333, 0.772], ["O", 0.1494, 0.6178, 0.7513], ["Al", 0.6625, 0.4896, 0.8956], ["O", 0.2475, 0.3717, 0.864], ["O", 0.1377, 0.6324, 0.9127], ["O", 0.5734, 0.8476, 0.8126], ["Be", 0.3465, 0.2285, 0.7971], ["Be", 0.9258, 0.2465, 0.896], ["O", 0.2777, 0.3308, 0.8001], ["O", 0.1028, 0.4072, 0.776], ["O", 0.0574, 0.9864, 0.762], ["Be", 0.973, 0.2985, 0.7534], ["O", 0.8106, 0.4759, 0.909], ["Be", 0.3003, 0.9317, 0.6926], ["Al", 0.4075, 0.8036, 0.7946], ["Be", 0.0045, 0.1462, 0.8427], ["Be", 0.5601, 0.9043, 0.8811], ["Be", 0.5892, 0.0571, 0.6935], ["O", 0.3441, 0.1833, 0.761], ["O", 0.5217, 0.0733, 0.8046], ["Be", 0.1439, 0.0164, 0.8302], ["O", 0.6476, 0.5074, 0.8582], ["O", 0.4608, 0.5897, 0.8381], ["Al", 0.4179, 0.7381, 0.7047], ["O", 0.0234, 0.6946, 0.7125], ["O", 0.0577, 0.3649, 0.7222], ["O", 0.6128, 0.2592, 0.8488], ["Be", 0.912, 0.9652, 0.6863], ["Al", 0.7194, 0.2977, 0.7378], ["Be", 0.9956, 0.8063, 0.8501], ["O", 0.8361, 0.7683, 0.8542], ["O", 0.0521, 0.489, 0.9609], ["Be", 0.8614, 0.2392, 0.8386], ["Be", 0.2633, 0.7789, 0.7451], ["O", 0.369, 0.6483, 0.6696], ["Be", 0.1375, 0.7837, 0.801], ["Be", 0.4559, 0.1989, 0.6812], ["O", 0.6355, 0.3848, 0.7579], ["O", 0.1048, 0.975, 0.8671], ["Be", 0.0168, 0.027, 0.8899], ["O", 0.508, 0.3567, 0.9085], ["Be", 0.3974, 0.7188, 0.9204], ["Be", 0.5749, 0.9717, 0.7428], ["Al", 0.6204, 0.4574, 0.69], ["Be", 0.0745, 0.6091, 0.8418], ["Be", 0.0307, 0.3523, 0.9409], ["Be", 0.1511, 0.276, 0.8896], ["O", 0.6595, 0.5938, 0.7199], ["O", 0.9334, 0.8549, 0.7026], ["O", 0.8926, 0.9171, 0.9101], ["O", 0.7948, 0.6141, 0.6725], ["Be", 0.1821, 0.8502, 0.928], ["O", 0.8651, 0.0367, 0.7109], ["Be", 0.5808, 0.3723, 0.8415], ["Al", 0.0963, 0.2562, 0.7952], ["O", 0.0466, 0.083, 0.8172], ["Al", 0.3926, 0.5156, 0.8009], ["O", 0.6057, 0.1267, 0.7257], ["O", 0.2256, 0.9905, 0.7173], ["O", 0.1631, 0.8429, 0.6709], ["O", 0.4985, 0.4949, 0.6701], ["Al", 0.989, 0.0616, 0.7379], ["O", 0.6214, 0.7912, 0.9598], ["O", 0.8661, 0.2508, 0.9326], ["O", 0.1375, 0.5326, 0.859], ["Be", 0.9475, 0.8525, 0.9367], ["O", 0.7808, 0.4482, 0.7132], ["O", 0.3355, 0.2116, 0.9616], ["O", 0.316, 0.6195, 0.7947], ["O", 0.0495, 0.9917, 0.9597], ["Al", 0.1659, 0.1604, 0.9461], ["O", 0.4218, 0.849, 0.7563], ["O", 0.5731, 0.901, 0.7078], ["Be", 0.2889, 0.1626, 0.726], ["Be", 0.3653, 0.0056, 0.8132], ["O", 0.8265, 0.2517, 0.8717], ["O", 0.2965, 0.849, 0.814], ["Be", 0.7911, 0.1348, 0.779], ["Be", 0.1823, 0.1751, 0.6785], ["O", 0.7285, 0.5857, 0.8054], ["Be", 0.143, 0.4828, 0.744], ["Be", 0.6166, 0.0258, 0.8245], ["Be", 0.1759, 0.9617, 0.7521], ["O", 0.1633, 0.8263, 0.7638], ["Be", 0.1504, 0.5658, 0.787], ["Al", 0.7368, 0.2944, 0.9246], ["O", 0.6402, 0.3068, 0.9584], ["Be", 0.142, 0.4068, 0.8489], ["O", 0.4714, 0.8759, 0.9102]]}, "definitions": "The barrier for holes is the channel's valence edge less the insulator's, and that for electrons is the insulator's conduction edge less the channel's. By our own rule, the glass's valence edge passes over one filled level for every 20 anions, which in oxides usually puts it 0.2 to 0.7 eV under the highest, and with nitrogen can put it further. Its conduction edge passes over up to as many empty levels that are spread over fewer than ten atoms.", "run_times": ["r²SCAN and HSE06 on the channel's crystal (4 atoms): 11 s on 16 vCPUs (Intel Xeon).", "melt, quench and vibrations of the glass with PET-MAD, 6 runs (147 atoms): 2,526 to 6,368 s each on 4 vCPUs (AMD EPYC).", "r²SCAN relaxation of the glass in the DFT code, 6 runs (147 atoms): 114 to 233 s each on 16 vCPUs (AMD EPYC).", "levels of the glass in the DFT code, once with HSE06 and twice with dielectric-dependent PBE0, 6 runs (147 atoms): 139 to 283 s each on 16 vCPUs (AMD EPYC, Intel Xeon).", "melt and quench of the insulator on the channel with PET-MAD, 10 runs (324 atoms): 936 to 5,584 s each on 16 vCPUs (AMD EPYC, Intel Xeon).", "r²SCAN relaxation of the stack in the DFT code, 10 runs (414 atoms): 238 to 607 s each on 16 vCPUs (AMD EPYC, Intel Xeon)."]}